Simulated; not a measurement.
{"formula": "Ni2NbSb", "space_group": "P6_3/mmc", "property": "optical response and colour of a metal", "method": {"name": "r²SCAN", "program": "dft", "known_error": "In our tests on 21 metals, its reflectance near 633 nm missed the measured one by 4 percentage points in the median, but by 19 to 28 in copper, TiN and AuAl₂, and in an earlier test by 38 in VN."}, "notes": ["The spectrum is that of independent particles, without local fields or spin–orbit coupling. The free electrons' damping isn't calculated, but taken as 0.1 eV. The transitions between bands are smeared by 0.1 eV, and their lifetimes, which would smooth peaks and dips, are left out.", "A reflectance is a flat surface's at normal incidence, and the colour is that of its mirror reflection in daylight. They and ε are means over polarisations. The film is free-standing and has that mean ε, and the sunlight is AM1.5G. The sphere is far smaller than the wavelength, and a value for a range is a mean over photon energy. The dip is the lowest clear local minimum from 390 to 750 nm, and its place is only rough.", "The lowest plasmon is taken as the first energy at which ε₁ rises through zero with an ε₂ under 2, or under 5 if that zero is sharp. The strongest peak of energy loss can lie far higher. Over 8 eV ε₁ often grazes zero, so the plasmon can be many eV wide, and another zero could have counted. Its energy hasn't been tested against measurement."], "values": {"unscreened_plasma_energy_of_free_electrons_eV": 1.94, "least_unscreened_plasma_energy_over_polarisations_eV": 1.62, "polarisation_of_plasmon_and_onset": "across c", "lowest_plasmon_eV": 15.67, "interband_onset_eV": null, "reflectance_percent": {"450 nm": 53, "550 nm": 52, "633 nm": 54, "650 nm": 53}, "permittivity_at_633_nm": {"ε1": 17, "ε2": 27}, "dip_in_reflectance": {"wavelength_nm": 510, "reflectance_percent": 51}, "interband_ε2": {"0.5 eV": 30, "0.75 eV": 39, "1 eV": 37, "1.25 eV": 21, "1.5 eV": 21, "2 eV": 28, "3 eV": 24, "5 eV": 8.2}, "colour_CIELAB": {"L*": 78, "a*": 2, "b*": 0, "C*": 2}, "sunlight_absorbed_by_an_opaque_piece_percent": 47, "daylight_through_a_10_nm_film_percent": 17, "width_of_hyperbolic_range_eV": 0.0, "absorption_of_a_small_sphere_in_water_um2_per_um3": {"400 to 700 nm": 8.8, "700 to 1350 nm": 4.0}, "mean_interband_ε2_from_800_to_2500_nm": 30}, "structure": {"cell": {"a": 4.142, "c": 8.021}, "sites": [["Ni", "4f", "1/3", "2/3", 0.5997], ["Nb", "2c", "1/3", "2/3", 0.25], ["Sb", "2a", 0, 0, 0]], "relaxed_in": "r²SCAN", "starting_structure": "a calculated one from the Alexandria database"}, "ground_state": {"method": "r²SCAN", "program": "dft", "energy_above_hull_meV_per_atom": 86, "magnetic_order": "none"}, "notes_on_the_results": {"notes": ["The free electrons' plasma energy is 1.94 eV (2.1 across c and 1.6 along c). The plasmon is given for light polarised across c, where the crystal conducts best. That polarisation's ε₁ first rises through zero at 0.33 eV, but with an ε₂ of 59 that is too damped to count as a plasmon. The lowest zero that is sharp, or has little loss, is the plasmon at 15.67 eV.", "Up to 8 eV, the mean ε₂ of the transitions between bands has local peaks of 43 at 0.8 eV and 29 at 2.0 eV. For light polarised across c, the ε₂ of the transitions between bands is already over 1 at 0.3 eV, the lowest energy that is looked at, so no onset is given. A clear window, in which it stays under 1 just above the plasmon, is looked for only where the plasmon lies under 5 eV.", "At 633 nm, depending on the polarisation, it reflects 53% across c and 55% along c, a contrast of 2 points.", "Between 0.5 and 5 eV, a small sphere of it in water absorbs with its most prominent peak at 1.28 eV, where its cross-section for each volume is 4.7 μm² per μm³ and ε is 6.6 + 21i for the polarisation that absorbs most. By 5 eV that cross-section has risen further, to 63. The sphere's plasmon needs ε₁ near −3.5 and a small ε₂.", "From 6.04 eV to 6.53 eV, ε₁ is negative for one polarisation and positive for another, and that is the widest of several such stretches. But to count as hyperbolic it has to be larger in size than ε₂ in both, and no such range is 0.05 eV wide. Within that stretch it comes nearest at 6.32 eV, where ε is −1.7 + 6.8i across c and 1.4 + 6.9i along c."]}, "run_times": {"this_property": ["r²SCAN single point with independent-particle optics (8 atoms, 726 k-points, 132 bands, k·p interpolation between the k-points): 44 s on 4 vCPUs (AMD EPYC)."]}}